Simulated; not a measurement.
{"formula": "CeEuB8", "space_group": "Cmmm", "property": "magnetic ground state among collinear orders", "method": {"name": "r²SCAN", "program": "dft", "known_error": "On compounds whose moments are Eu's in our tests, it told rightly whether a magnet has a net moment or is an antiferromagnet in 40 of 65, gave a net moment to 25 of the 51 antiferromagnets, and gave moments to all 6 that have no magnetic order. Its competing phases and elements may have used any of our builds. Put on one zero, their energies agreed within 0.13 meV per atom in nine of ten, but about one magnetic run in fifty ended in another state."}, "notes": ["The moments are spins alone, and a site's is that within a sphere whose radius is about 0.4 of its atom's shortest bond.", "r²SCAN leaves the 4f electron of trivalent Ce at the Fermi level, which can make an insulator a metal. A partly filled 4f shell has several states in r²SCAN, and a calculation can end in one that is up to 0.1 eV per atom above the lowest. r²SCAN puts Eu's filled 4f levels too high, which narrows the gap of a compound of divalent Eu or closes it, and its volume can be 5% too small. It also binds trivalent Eu too weakly, by about 0.6 eV for each Eu atom beyond its usual error, in our test against measurement.", "r²SCAN can choose the wrong magnetic order in a metal."], "caution": "Some of these results are doubtful; see the notes after them.", "structure": {"cell": {"a": 10.163, "b": 10.173, "c": 4.086}, "sites": [["Ce", "4g", 0.1859, 0, 0], ["Eu", "4i", 0, 0.3154, 0], ["B", "4h", 0.4109, 0, 0.5], ["B", "4j", 0, 0.0872, 0.5], ["B", "8m", 0.25, 0.25, 0.2032], ["B", "8q", 0.1437, 0.1814, 0.5], ["B", "8q", 0.1819, 0.3571, 0.5]], "relaxed_in": "r²SCAN", "starting_structure": "a guess, made by putting other elements into another crystal's structure, and relaxing or resizing it with learned potentials"}, "values": {"magnetic_order": "antiferromagnetic", "kind_of_order_is_decided_in_this_method": true, "net_moment_μB_per_formula_unit": 0.0, "site_moments_μB": {"Eu": [6.52, -6.52]}, "list_of_orders": [{"order": "the ground state's order (spins opposed in all of the Eu–Eu pairs at 3.75 Å, none at 4.09 Å and all at 5.26 Å)", "energy_meV_per_magnetic_atom": -33}, {"order": "spins opposed in none of the Eu–Eu pairs at 3.75 Å, all at 4.09 Å and none at 5.26 Å", "energy_meV_per_magnetic_atom": -30}, {"order": "spins opposed in none of the Eu–Eu pairs at 3.75 Å, none at 4.09 Å and all at 5.26 Å", "energy_meV_per_magnetic_atom": -28}, {"order": "spins opposed in all of the Eu–Eu pairs at 3.75 Å, all at 4.09 Å and none at 5.26 Å", "energy_meV_per_magnetic_atom": -19.9}, {"order": "parallel spins", "energy_meV_per_magnetic_atom": 0}]}, "ground_state": {"method": "r²SCAN", "program": "dft", "energy_above_hull_meV_per_atom": 0}, "notes_on_the_results": {"notes": ["By their coarse meshes of k-points, the list's energies can be several meV off.", "Spins are opposed in all of the Eu–Eu pairs at 3.76 Å and in none at 4.09 Å. The spins form alternating (110) layers, 2.6 to 4.5 Å apart.", "This is the lowest state found from 12 collinear starts. The list's distances and energies, per Eu, are from rougher runs with fewer k-points, on the structure relaxed from parallel spins. With the two compared states relaxed and with the full k-points, this state lies 34 meV per Eu below parallel spins. The list leaves out further states, from −17.9 up."]}}